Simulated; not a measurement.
{"step": "AlH3(N(CH3)3)* → AlH2(N(CH3)3)* + H*", "covered_by": "I*, 9 in the cell, or 6.4 a nm²", "face": "Al₃Ti(110)", "about": "Part of a network of reactions for the thermal atomic layer deposition of Al3Ti on itself. The slab was cut from the crystal at rev-vdW-DF2's lattice (a = 3.833, c = 8.610 Å), and is 8.1 Å thick, with its lowest 57% of atoms held and Al outermost. In rev-vdW-DF2 it had the lowest surface energy of 23 endings of 9 low-index faces that aren't polar, each in its smallest cell, at chemical potentials midway between those of the film's equilibria with its two neighbouring solids. In rev-vdW-DF2's tests of this slab with Cl, CO and an adatom, a finer k-mesh than the energies' moved an energy of adsorption by up to 0.03 eV (1.9%), a wider cell (where the site was the same) by 0.007 eV (0.5%), and more held layers by 0.07 eV (4.5%), where the percentages are of those energies' mean size.", "method": "Plane-wave PAW DFT in our DFT code. rev-vdW-DF2 made the structures and vibrations, from starts that learned potentials proposed, and r²SCAN+rVV10, optB88-vdW and RPBE are single points on those structures. optB88-vdW is close kin to rev-vdW-DF2, so their agreement shows little. RPBE has no dispersion, so it binds large fragments too weakly, to the slab and to each other. A star marks what is adsorbed. Energies are electronic, with no zero-point energy unless they say so. PET-MAD ran with D3 dispersion. The slab is Al66Ti18, with its lowest 48 atoms held, in a cell of 1.40 nm² by 27.5 Å, with a dipole correction. Its k-mesh is 2×2 shifted for structures and 3×3 shifted for energies, which are extrapolated from a Gaussian smearing of 0.2 eV. Each energy had a search for lower electronic states. rev-vdW-DF2's also tested for a magnet, and the other methods have spin only where it found one. In a bond or a structure the slab's atoms are marked (s) and the layer's (l), and z is from the slab's highest atom under the layer alone. Atoms count as bonded within 1.22 times the sum of their covalent radii plus 0.1 Å, and hollows of different stacking aren't told apart. Wavenumbers are with the slab held still, so by the reduced mass the stretch of a bond to one of its atoms is too low, by up to about half where that atom is much the lighter. The layer is held still too, so the stretch of a heavy atom's bond to one of its light atoms can be several times too low. The layer's copies are spectators, and whatever the equation names is added to them. Every structure has that same count, which stay whole on the slab but are arranged anew, and its energy is taken against the layer alone, as its own search arranged it, which needn't be the lowest way. What is added can squeeze the spectators into the rest of a small cell, which can cost more than on a wide face at this coverage. Only a metal atom that is added, bare or in a complex, may bond to spectators, and not if one of its ligands is their like. Any other bond to one counts as another species, and so as another step. Whether such a layer would form, or last at a process's temperature, isn't tested here. Each reactant and product is at its lowest found, in a cell of its own with the whole layer. But AlH3(N(CH3)3)* was sought by landing the free molecule, so a lower form may lie behind a barrier. A path may pass through such a form, and the values still count from the given one.", "the_layer_alone_in_rev-vdW-DF2": {"copies_by_their_bonds": {"I to 1 Al": 3, "I to 1 Al and 1 Ti": 2, "I to 2 Al and 1 Ti": 2, "I to 2 Al": 2}}, "search": "The learned potential PET-MAD began 18 scans and 40 guesses with the bonds half made, tried tops in 64 further arrangements of the spectators, and refined the lowest. DFT tried 2 of its lowest paths, and a lower one may exist. Moves between sites, of the spectators too, are taken to be faster than the step.", "known_errors": ["Against 15 barriers of small molecules on Ru, Rh, Ir and NiAl, derived from measurements (three are those of functionals that match molecular beams, one of them RPBE), the mean absolute error was 0.41 eV (46% of the mean size) in rev-vdW-DF2, 0.50 (55%) in r²SCAN+rVV10, 0.35 (39%) in optB88-vdW and 0.16 (18%) in RPBE. On average rev-vdW-DF2 put the 7 from the gas 0.56 eV (77%) too low, the 5 splittings on the surface 0.29 eV (31%) too low and the 3 recombinations 0.28 eV (22%) too high. In rev-vdW-DF2, 29 differences between them of over 0.2 eV (0.87 on average) were 58% off, and 86% had the right sign. So rev-vdW-DF2 missed our pass mark (0.2 eV and 25%, with differences under 50% off and 85% right in sign). RPBE met it. Trends between faces are barely tested. No measured case had a halogen, a precursor or a large ligand, or was on Mo or a silicide.", "In all 26 whole reactions that were checked against tabulated enthalpies (of metal halides, carbonyls and RuO₄), all four methods put the way from the gaseous precursor to the film too far uphill, by a mean 1.6 to 1.9 eV a molecule (47% to 57% of the mean size). Their spread doesn't show this error, and how it's shared among the steps is unknown.", "That check is of clean faces. Among spectators only two values were checked, water's binding among O on Ru and CO's barrier to burning among O on Rh (with 0.44 of a layer, against the measured 0.5), and the mean absolute error was 0.18 eV (20% of the mean size) in rev-vdW-DF2, 0.33 (37%) in r²SCAN+rVV10, 0.18 (21%) in optB88-vdW and 0.27 (30%) in RPBE. These are too few for a pass.", "A lower arrangement may exist. A fragment that is no step's reactant has seldom had such a start.", "Of 161 random states and tops on covered faces, a search twice as long from another seed found one lower by over 0.1 eV for 29 (18%), by 1.12 eV at most, and only a higher one for 25. It found one for 1 of the 2 that had none.", "In 14 random cases with no spin in the narrower cells, VASP's r²SCAN+rVV10 gave the saddles' heights over their two ends within 0.008 eV of this program's on average (1.0% of their mean size), and 0.04 eV at worst."], "outcome": "The top is a saddle that was converged on DFT's forces, with a negative curvature along its mode. DFT relaxations from its two sides gave the structures before and after it. Those could stop at 0.05 eV/Å, so either may be a shelf and no true minimum.", "top_above_the_reactants_eV": {"covered": {"rev-vdW-DF2": 0.18, "r²SCAN+rVV10": 0.21, "optB88-vdW": 0.16, "RPBE": 0.1, "range": "0.11 eV, 68% of their mean size (0.05 eV without RPBE)"}, "clean": {"rev-vdW-DF2": 0.06, "r²SCAN+rVV10": 0.06, "optB88-vdW": 0.11, "RPBE": 0.15}}, "top_above_the_free_molecule_eV": {"covered": {"rev-vdW-DF2": -1.07, "r²SCAN+rVV10": -1.13, "optB88-vdW": -1.05, "RPBE": 0.36, "range": "1.49 eV, 165% of their mean size (0.08 eV without RPBE)", "signs": "differ, but only by RPBE's"}, "clean": {"rev-vdW-DF2": -1.4, "r²SCAN+rVV10": -1.62, "optB88-vdW": -1.27, "RPBE": -0.47}}, "rise_of_the_top_from_the_clean_face_eV": {"rev-vdW-DF2": 0.33, "r²SCAN+rVV10": 0.48, "optB88-vdW": 0.22, "RPBE": 0.83, "range": "0.61 eV, 131% of their mean size (0.26 eV without RPBE)", "signs": "agree"}, "rates": {"about": "By transition-state theory, at kT/h over the highest in free energy of the top and the two sides, with no tunnelling, diffusion or count of equivalent paths. Where two fragments meet, a constant is per site, and is to be multiplied by both coverages. The adsorbate's atoms vibrate harmonically on a rigid slab, with imaginary modes and those under 50 cm⁻¹ raised to that, which understates the entropy of what is loosely bound. They leave out the layer's own vibrations and the entropy of its arrangements. The products apart have no energy here, so no rise to them is counted.", "°C": [200, 300, 400], "forward": {"rev-vdW-DF2_zero_point_change_to_the_top_eV": -0.04, "rev-vdW-DF2_prefactor_over_the_top_at_300_°C_per_s": "1.0e+13", "log10_rate_constant_per_s": {"rev-vdW-DF2": [11.4, 11.7, 12.0], "r²SCAN+rVV10": [11.1, 11.5, 11.7], "optB88-vdW": [11.7, 12.0, 12.2], "RPBE": [12.3, 12.5, 12.6], "range": [1.2, 1.0, 0.9], "range_without_RPBE": [0.6, 0.5, 0.5]}}, "from_the_gas": {"about": "Of an ideal gas that is trapped at every collision, and then either leaves or takes this step, on 15 sites a nm². It assumes a free way to where the path begins, which may be a ready hole in the layer, so the real chance may be orders of magnitude lower.", "collisions_per_site_and_s_at_10_Pa": [8600.0, 7800.0, 7200.0], "log10_chance_per_collision_if_the_way_in_is_free": {"rev-vdW-DF2": [0.0, 0.0, 0.0], "r²SCAN+rVV10": [0.0, 0.0, 0.0], "optB88-vdW": [0.0, 0.0, 0.0], "RPBE": [-9.6, -8.8, -8.2], "range": [9.6, 8.8, 8.2], "range_without_RPBE": [0.0, 0.0, 0.0]}}}, "in_rev-vdW-DF2": {"apart": {"AlH3(N(CH3)3)*": "Al to 2 Al; H to 1 Al (×2); H to 1 Ti; Al to a spectator's I (×2)", "H*": "H to 2 Al and 1 Ti"}, "along_the_path": {"before": {"eV_against_the_top_on_the_structures_mesh": -0.19, "parting_Al1–H16_Å": 1.86, "bonded": "Al to 2 Al; H to 1 Al (×2); H to 1 Ti; Al to a spectator's I (×2)"}, "top": {"eV_against_the_top_on_the_structures_mesh": 0.0, "parting_Al1–H16_Å": 2.94, "bonded": "Al to 2 Al; H to 1 Al (×2); H to 1 Al and 1 Ti; Al to a spectator's I (×2)"}, "after": {"eV_against_the_top_on_the_structures_mesh": -0.01, "parting_Al1–H16_Å": 3.21, "bonded": "Al to 2 Al; H to 1 Al (×2); H to 2 Al and 1 Ti; Al to a spectator's I (×2)"}}, "at_the_top": {"bonds_to_the_slab_Å": {"Al1–Al(s)": [3.12, 3.13], "H15–Al(s)": [1.82], "H16–Al(s)": [1.85], "H16–Ti(s)": [1.87], "H17–Al(s)": [1.78]}, "own_bonds_Å": {"Al1–N6": 2.07, "C2–N6": 1.49, "N6–C7": 1.49, "N6–C11": 1.49, "Al1–H15": 1.68, "Al1–H17": 1.71}, "bader_charge_e": -0.22, "bader_charges_e": {"Al1": 2.19, "C2": 0.28, "N6": -1.14, "C7": 0.27, "C11": 0.26}, "work_function_eV": {"the_layer_alone": 5.03, "with_it": 3.88}, "wavenumbers_cm-1": "258i 59 91 100 114 168 191 244 266 283 293 305 317 416 422 513 606 778 800 809 907 957 966 974 1032 1081 1085 1215 1217 1220 1255 1367 1390 1391 1423 1426 1429 1431 1451 1454 1460 1621 2933 2937 2941 3012 3021 3024 3043 3058 3060", "to_the_nearest_spectators_Å": ["Al1–I(l) 2.67", "Al1–I(l) 2.72", "H15–I(l) 2.94"], "structure_Å": "Al1 0.00 0.00 2.29; C2 -0.12 -0.30 5.28; H3 0.84 0.23 5.31; H4 -0.68 -0.10 6.21; H5 0.05 -1.38 5.18; N6 -0.92 0.19 4.13; C7 -1.26 1.63 4.37; H8 -0.33 2.21 4.44; H9 -1.87 2.01 3.55; H10 -1.82 1.71 5.31; C11 -2.19 -0.58 4.04; H12 -1.96 -1.64 3.89; H13 -2.76 -0.46 4.98; H14 -2.80 -0.21 3.21; H15 -0.89 1.23 1.58; H16 1.84 -0.13 0.00; H17 -1.03 -1.01 1.36; Al(s) -0.62 -1.79 -0.19; Al(s) -0.57 2.03 -0.03; Ti(s) 0.83 0.22 -1.54; Al(s) 2.05 -1.95 -0.14; I(l) 1.33 -2.28 2.71; I(l) 2.15 1.61 2.68; I(l) -0.79 4.17 1.61"}}, "notes": ["AlH3(N(CH3)3)* is bound differently on the clean face (Al to 4 Al and 1 Ti; H to 1 Al (×3)), so the two faces' values are of unlike states.", "The two faces' tops are bound in unlike ways, so their difference includes a change of path.", "In RPBE the reactant lies above the free molecule at this structure, so barriers and rates from that state mean little there."], "doubts": ["The barrier to getting through the layer from the gas has no estimate here, and may be what limits this step.", "Some of these results are doubtful; see the notes after them."], "notes_on_the_results": {"doubts": ["In rev-vdW-DF2 2 of 6 starts of AlH3(N(CH3)3)* didn't stay as they were. The lowest of those became AlH2(N(CH3)3)* + H*, 0.34 eV above the given state, which may be short-lived."]}, "run_times": ["a search for a fragment's layers with the learned potential PET-MAD (102 atoms): 2,331 s on 16 vCPUs (AMD EPYC).", "anneals by molecular dynamics, and relaxations with a learned potential, and not DFT (93 atoms): 126 s on one shared H100.", "relaxations with a learned potential, and not DFT (93 atoms): 3 s on one shared H100.", "rev-vdW-DF2 relaxation of a slab in our DFT code, 5 runs (93 atoms): 80 to 104 s each on 16 vCPUs (AMD EPYC).", "rev-vdW-DF2 single point on a slab in our DFT code, with a search for lower electronic states, 4 runs (93 to 110 atoms): 29 to 386 s each on 16 vCPUs (AMD EPYC, Intel Xeon).", "a search for a fragment's poses with the learned potential PET-MAD (101 atoms): 839 s on 16 vCPUs (AMD EPYC).", "a search for a step's saddles with the learned potential PET-MAD, 2 runs (101 to 110 atoms): 947 to 1,924 s each on 16 vCPUs (AMD EPYC, Intel Xeon).", "a search for a fragment's poses among spectators with the learned potential PET-MAD (110 atoms): 1,231 s on 16 vCPUs (Intel Xeon).", "rev-vdW-DF2 search for a saddle and its ends in our DFT code, with the learned potential PET-MAD choosing the steps (110 atoms): 712 s on 16 vCPUs (Intel Xeon).", "r²SCAN+rVV10 single point on a slab in our DFT code, with a search for lower electronic states, 2 runs (93 to 110 atoms): 152 to 222 s each on 16 vCPUs (AMD EPYC).", "optB88-vdW single point on a slab in our DFT code, with a search for lower electronic states, 2 runs (93 to 110 atoms): 70 to 77 s each on 16 vCPUs (AMD EPYC, Intel Xeon).", "RPBE single point on a slab in our DFT code, with a search for lower electronic states, 2 runs (93 to 110 atoms): 44 to 60 s each on 16 vCPUs (AMD EPYC, Intel Xeon).", "rev-vdW-DF2 force constants of an adsorbate by finite differences in our DFT code, 3 runs (110 atoms): 602 to 1,342 s each on 16 vCPUs (AMD EPYC, Intel Xeon)."]}